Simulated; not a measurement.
{"formula": "Rb2HfW3O12", "space_group": "R-3m", "property": "orbital make-up of the electronic states", "method": {"name": "r²SCAN, with Löwdin's projections of the states", "program": "our DFT code", "known_error": "In our tests on 61 crystals, our DFT code and VASP agreed within 0.05 eV on a centre and 1 point on a share nine times in ten, but another choice of orbitals often changes a share by 10 to 60% of itself, and typically moves a centre by 0.1 eV, or by 0.3 for an early metal's d and 0.7 for a metal's p."}, "notes": ["Our DFT code projects the states on free atoms' orbitals, made orthogonal by Löwdin's method, and our own script averages over energy, so counts and shares are approximate.", "A shell's centre is the mean energy of the middle 80% of its filled states, over all its element's atoms, and its marks are the means around their 10% and 90% points. Its count includes its share of the bonds, so a formally empty shell has one too.", "What a shell has below the lowest energy that is counted, as in the 2s bands of N, O and F, is left out, so its count can be short.", "Energies are from the valence-band top, and states are counted down to −12 eV, or −17 for Rb 4p. A shell may have gaps between its marks, so its centre is a mean and needn't be a level. Weight in a distant band can pull a mark far out, and the centre too.", "The shares of the highest filled and the lowest empty state are means over any states that are degenerate with them. Those within 0.3 eV can differ, since a flatter band nearby can outweigh that state.", "The rest of the states lies in shells that aren't named, such as most elements' outer s, or in no orbital, as between the atoms. Most metals' empty p shells aren't projected on, so their neighbours' counts and shares take in part of that weight.", "These states are calculated without spin–orbit coupling, which would split Hf 5d, Rb 4p and W 5d.", "The remaining notes are on the crystal's structure and ground state.", "The gap in r²SCAN is typically 20 to 30% too narrow, by our tests.", "With spin–orbit coupling a gap in r²SCAN is usually too narrow, so it needn't be nearer the real one than the gap without."], "structure": {"cell": {"a": 7.307, "c": 18.199}, "sites": [["Rb", "6c", 0, 0, 0.3686], ["Hf", "3a", 0, 0, 0], ["W", "9d", 0.5, 0, 0.5], ["O", "18h", 0.123, 0.877, 0.1841], ["O", "18h", 0.1324, 0.8676, 0.9337]], "relaxed_in": "r²SCAN", "starting_structure": "a calculated one from the Alexandria database"}, "values": {"filled_shells": {"Rb 4p": {"electrons_per_atom": 6.0, "centre_eV": -9.07, "lower_mark_eV": -9.1, "upper_mark_eV": -9.0}, "Hf 5d": {"electrons_per_atom": 1.7, "centre_eV": -2.76, "lower_mark_eV": -4.8, "upper_mark_eV": -1.0}, "W 5d": {"electrons_per_atom": 3.0, "centre_eV": -4.13, "lower_mark_eV": -6.0, "upper_mark_eV": -2.0}, "O 2p": {"electrons_per_atom": 4.9, "centre_eV": -2.21, "lower_mark_eV": -5.0, "upper_mark_eV": -0.4}}, "shares_within_0.3_eV_of_the_valence_band_top_percent": {"O 2p": 97, "W 5d": 1, "Hf 5d": 1, "the rest": 2}, "shares_within_0.3_eV_of_the_conduction_band_bottom_percent": {"W 5d": 70, "O 2p": 26, "the rest": 4}, "shares_of_the_highest_filled_state_percent": {"O 2p": 98, "W 5d": 1, "the rest": 1}, "shares_of_the_lowest_empty_state_percent": {"W 5d": 73, "O 2p": 22, "Hf 5d": 1, "the rest": 4}}, "ground_state": {"method": "r²SCAN", "program": "our DFT code", "energy_above_hull_meV_per_atom": 13, "magnetic_order": "none"}, "notes_on_the_results": {"notes": ["The highest energy at which Rb 4p holds most of the states is −8.98 eV, and the next band begins 2.35 eV above that."]}, "run_times": {"this_property": ["Our DFT code, r²SCAN single point with density of states (18 atoms, 5×5×5 k-mesh, 10×10×10 k-mesh for the density of states): 29 s on 16 vCPUs (Intel Xeon)."]}}